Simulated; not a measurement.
{"material": "amorphous SiO₂/largely crystalline HfO₂ with an oxide layer of 50% Be and 50% Sn", "family": "dipole layers between amorphous silica and largely crystalline hafnia", "design": {"dopant": "Sn", "codopant": "Be", "share": 50}, "added_cations_1e14_per_cm2": {"Be": 3.63, "Sn": 3.63}, "method": "Learned potentials made this structure. NEP89 quenched the two films, and PET-MAD relaxed them, and then, with every mass set to 25 u, melted the middle of the stack at 5000 K, held it at 3200 K for 4.5 ps, cooled it to 1400 K in 9 ps and then to 100 K, and relaxed it. r²SCAN at 500 eV (PAW, Γ point, dipole correction) then relaxed it for up to 12 steps, towards 0.12 eV/Å. Atoms tagged 0 stayed where the potentials put them, and those tagged 2 moved as one body. The undoped stacks' and crystalline oxides' values were calculated beforehand in the DFT code, with the same PAW files. A threshold shift is the vacuum step of a blank, which is the same stack with a layer of HfO₂, less this stack's.", "check_against_measurements": "This method missed its check: for six elements, differences between mean shifts were 0.32 V off, where 0.25 was allowed and predicting no change gives 0.44. That supports a large change's direction, and not its size. The other quantities are unchecked. No measured shift was compared for Be. No measured shift was compared for Sn.", "limits": "There is no silicon channel, gate metal or fixed charge, and the layer was put at the interface by hand. The potentials have no explicit long-range electrostatics. PET-MAD's energies favour large dipoles more than r²SCAN's do, so it probably exaggerates differences between layers. The slab's free faces can set its gap. The melt's height is fixed by an assumed volume for each oxide, which the added thickness mostly repeats.", "note": "This is one small glass. Its step scatters from glass to glass by 0.6 to 1.2 V, depending on the layer, so only the mean of many is a prediction. A state's shares are as the DFT code divides it among the atoms, and another division would give other shares.", "zero_of_the_shifts": "The blank only adds HfO₂ to HfO₂, which should shift nothing, yet its vacuum step lies 0.26 ± 0.05 V from that of the stack with no layer, for an unknown cause. So the zero of these shifts is unsure by about that much, and those from the blank were mostly more negative than the measured ones.", "threshold_shift_of_all_cells_V": {"mean": -0.002, "standard_error": 0.074, "cells": 120, "mean_from_the_stack_with_no_layer": 0.257}, "r2SCAN": {"vacuum_step_hafnia_less_silica_eV": -1.493, "slab_gap_eV": 3.329, "highest_filled_state_shares": {"O": 0.96, "Si": 0.0, "Hf": 0.04, "Be": 0.0, "Sn": 0.0}, "lowest_empty_state_shares": {"O": 0.55, "Si": 0.01, "Hf": 0.12, "Be": 0.0, "Sn": 0.31}, "threshold_shift_V": -0.133, "largest_force_left_eV_per_angstrom": 0.101, "dopants": {"Be": {"effective_coordination_number": 3.54, "oxygen_bond_angstrom": 1.605, "share_of_its_oxygens_on_Si": 0.54, "share_of_its_oxygens_on_Hf": 0.62}, "Sn": {"effective_coordination_number": 5.17, "oxygen_bond_angstrom": 2.054, "share_of_its_oxygens_on_Si": 0.28, "share_of_its_oxygens_on_Hf": 0.78}}, "Si_O_Si_bridges": 41, "oxygens_on_one_Si": 14, "O_O_bonds": 0}, "structure_from_the_learned_potentials": {"cell_angstrom": [10.5, 10.5, 29.0], "elements": "O Si O O O O O O O O O O O Si Si Si O O Si Si O O O O Si Si O Si Si O Si O Si O O O O Si O Si Si O O O Si O O O O O Si O O O O O O O Si O Si O Si O O Si Si Si Si O O O O Hf O O O Hf O O O Hf O O Hf O O Hf Hf O O Hf O O O O Hf O O O O Hf Hf O Hf O Hf Hf O Hf O O O Hf O O Hf O O Hf O O O Hf Hf O Hf O O O O Hf Hf O O Hf O O O O O Hf O O O Be O O Sn O O Be O O Sn Sn O Be Sn Be O O O O", "tags": "10011000111011110011001000001110011011000111110101101001111000011100110012112122211122112221111112212122222121121222112122112111221221122111222111111111111111111111", "positions_angstrom": [[0.782, 9.181, 11.888], [8.002, 7.991, 6.37], [7.133, 3.147, 7.741], [7.789, 6.651, 9.778], [2.058, 6.564, 11.454], [8.863, 3.274, 5.834], [6.727, 7.056, 5.984], [1.797, 2.548, 8.82], [8.77, 9.434, 12.871], [5.067, 4.687, 13.088], [5.521, 6.017, 10.871], [3.029, 1.208, 6.906], [2.867, 2.412, 13.942], [5.009, 9.477, 12.745], [10.272, 4.0, 11.148], [2.737, 10.309, 15.881], [7.755, 9.486, 5.709], [6.931, 1.698, 5.485], [4.917, 4.655, 11.478], [2.854, 0.94, 13.306], [6.109, 5.636, 8.117], [7.339, 0.576, 7.845], [0.1, 2.438, 10.863], [2.779, 5.827, 8.722], [5.842, 5.8, 6.53], [6.678, 1.872, 8.612], [9.803, 2.257, 8.289], [6.895, 0.259, 6.286], [4.446, 9.054, 9.886], [10.178, 5.934, 15.141], [9.092, 6.588, 14.117], [10.271, 7.116, 8.502], [10.006, 3.238, 6.971], [8.061, 10.482, 15.235], [4.383, 0.437, 13.128], [5.298, 10.439, 6.288], [5.901, 3.565, 10.816], [7.391, 3.038, 11.2], [10.113, 4.796, 7.417], [2.876, 5.554, 7.122], [8.895, 7.682, 9.16], [7.397, 1.839, 10.082], [8.66, 4.07, 10.911], [5.371, 9.582, 11.133], [9.772, 8.642, 11.977], [8.244, 3.376, 15.505], [8.03, 8.326, 7.955], [3.4, 4.453, 10.912], [1.516, 6.285, 6.537], [1.969, 6.604, 13.82], [1.691, 10.087, 10.908], [4.183, 9.732, 8.454], [7.404, 2.772, 12.8], [0.881, 2.665, 6.322], [4.234, 6.1, 6.399], [9.311, 8.56, 10.43], [3.155, 8.82, 16.386], [4.019, 8.233, 12.94], [2.277, 5.447, 10.25], [3.01, 3.944, 6.929], [10.464, 6.344, 7.078], [6.355, 4.455, 5.714], [4.367, 0.51, 7.492], [0.249, 4.533, 12.651], [0.829, 0.259, 9.677], [6.195, 6.514, 9.493], [2.219, 2.569, 7.24], [7.271, 3.165, 6.129], [0.458, 1.829, 9.406], [5.265, 7.807, 9.269], [9.401, 7.14, 6.072], [5.075, 1.674, 8.394], [8.114, 7.713, 14.807], [9.15, 10.034, 23.088], [8.939, 7.184, 17.711], [6.563, 1.425, 17.381], [5.649, 8.57, 21.694], [6.124, 0.199, 15.76], [2.15, 0.793, 21.508], [2.15, 3.318, 21.696], [7.4, 0.827, 23.463], [10.035, 3.745, 14.537], [3.542, 5.038, 15.929], [6.095, 9.01, 16.758], [7.399, 7.452, 21.984], [3.898, 6.078, 23.455], [3.897, 7.316, 19.793], [3.377, 3.092, 15.738], [2.15, 10.035, 23.089], [3.901, 8.886, 23.515], [9.148, 0.788, 21.504], [4.104, 8.525, 18.155], [0.75, 4.844, 10.153], [5.548, 3.022, 15.476], [4.115, 0.724, 15.893], [7.293, 6.893, 19.945], [9.056, 5.959, 19.352], [3.9, 0.828, 23.459], [2.15, 8.568, 21.697], [5.476, 3.505, 18.555], [5.65, 6.044, 21.502], [1.84, 5.8, 19.416], [3.899, 2.203, 21.988], [9.149, 3.313, 21.699], [5.65, 4.787, 23.084], [7.396, 3.638, 23.514], [3.898, 7.454, 21.986], [0.356, 8.516, 18.06], [7.398, 8.886, 23.511], [5.618, 5.674, 19.415], [1.254, 3.983, 15.587], [0.401, 3.635, 23.514], [7.512, 1.898, 19.879], [5.65, 10.036, 23.088], [9.151, 8.565, 21.696], [0.397, 6.076, 23.464], [9.318, 1.099, 19.26], [2.093, 9.417, 18.789], [9.153, 6.037, 21.503], [2.303, 0.973, 18.89], [2.144, 6.042, 21.505], [3.9, 3.637, 23.514], [3.609, 4.825, 19.365], [1.818, 5.925, 15.688], [0.399, 7.448, 21.989], [1.707, 0.638, 16.864], [5.677, 1.444, 19.254], [8.308, 5.269, 13.6], [0.4, 8.884, 23.515], [7.399, 6.079, 23.455], [6.68, 5.402, 15.932], [2.149, 4.786, 23.087], [7.398, 2.2, 21.989], [0.317, 7.274, 19.825], [3.837, 2.121, 19.885], [0.4, 2.2, 21.988], [5.649, 3.32, 21.693], [4.557, 10.348, 18.768], [1.662, 6.757, 17.583], [0.643, 1.768, 19.724], [5.652, 0.794, 21.507], [9.15, 4.785, 23.088], [0.397, 0.825, 23.459], [9.616, 9.739, 18.964], [2.898, 9.101, 10.444], [7.836, 9.336, 14.053], [0.017, 9.178, 16.223], [10.37, 1.836, 14.46], [9.94, 0.514, 15.819], [7.592, 4.768, 18.54], [9.432, 1.599, 17.387], [3.849, 3.412, 18.791], [5.5, 6.895, 17.861], [2.199, 0.816, 11.835], [6.681, 4.155, 14.134], [7.178, 7.239, 16.656], [2.137, 10.389, 14.372], [0.968, 6.136, 12.652], [6.906, 3.548, 17.028], [2.888, 7.282, 12.73], [9.978, 7.135, 12.78], [6.224, 9.5, 13.867], [0.218, 4.745, 19.269], [3.01, 2.648, 17.698]]}, "structure_after_r2SCAN": {"cell_angstrom": [10.5, 10.5, 29.0], "elements": "O Si O O O O O O O O O O O Si Si Si O O Si Si O O O O Si Si O Si Si O Si O Si O O O O Si O Si Si O O O Si O O O O O Si O O O O O O O Si O Si O Si O O Si Si Si Si O O O O Hf O O O Hf O O O Hf O O Hf O O Hf Hf O O Hf O O O O Hf O O O O Hf Hf O Hf O Hf Hf O Hf O O O Hf O O Hf O O Hf O O O Hf Hf O Hf O O O O Hf Hf O O Hf O O O O O Hf O O O Be O O Sn O O Be O O Sn Sn O Be Sn Be O O O O", "tags": "10011000111011110011001000001110011011000111110101101001111000011100110012112122211122112221111112212122222121121222112122112111221221122111222111111111111111111111", "positions_angstrom": [[0.764, 9.139, 11.81], [8.002, 7.991, 6.37], [7.133, 3.147, 7.741], [7.802, 6.637, 9.789], [1.887, 6.497, 11.346], [8.863, 3.274, 5.834], [6.727, 7.056, 5.984], [1.797, 2.548, 8.82], [8.811, 9.475, 12.905], [4.908, 4.64, 12.979], [5.485, 5.973, 10.824], [3.029, 1.208, 6.906], [2.757, 2.339, 13.679], [4.878, 9.319, 12.628], [10.203, 3.923, 11.043], [2.342, 10.243, 15.652], [7.755, 9.486, 5.709], [6.931, 1.698, 5.485], [4.833, 4.609, 11.374], [2.792, 0.839, 13.153], [6.109, 5.636, 8.117], [7.339, 0.576, 7.845], [0.088, 2.357, 10.843], [2.779, 5.827, 8.722], [5.842, 5.8, 6.53], [6.678, 1.872, 8.612], [9.803, 2.257, 8.289], [6.895, 0.259, 6.286], [4.359, 8.961, 9.813], [9.992, 5.875, 15.007], [8.914, 6.536, 13.983], [10.271, 7.116, 8.502], [10.006, 3.238, 6.971], [7.7, 10.46, 15.041], [4.347, 0.247, 13.332], [5.298, 10.439, 6.288], [5.84, 3.523, 10.734], [7.327, 2.996, 11.15], [10.113, 4.796, 7.417], [2.876, 5.554, 7.122], [8.895, 7.682, 9.16], [7.364, 1.772, 10.081], [8.6, 3.994, 10.805], [5.165, 9.628, 11.058], [9.733, 8.655, 11.948], [8.008, 3.36, 15.396], [8.03, 8.326, 7.955], [3.318, 4.407, 10.833], [1.516, 6.285, 6.537], [1.785, 6.559, 13.683], [1.684, 9.943, 10.752], [4.183, 9.732, 8.454], [7.327, 2.744, 12.744], [0.881, 2.665, 6.322], [4.234, 6.1, 6.399], [9.243, 8.617, 10.407], [2.725, 8.73, 16.07], [3.837, 8.131, 12.768], [2.185, 5.381, 10.179], [3.01, 3.944, 6.929], [10.464, 6.344, 7.078], [6.355, 4.455, 5.714], [4.367, 0.51, 7.492], [0.114, 4.504, 12.534], [0.82, 0.201, 9.578], [6.211, 6.495, 9.485], [2.219, 2.569, 7.24], [7.271, 3.165, 6.129], [0.464, 1.786, 9.372], [5.295, 7.792, 9.25], [9.401, 7.14, 6.072], [5.075, 1.674, 8.394], [7.901, 7.636, 14.633], [8.689, 9.812, 22.772], [8.511, 7.007, 17.422], [6.17, 1.167, 17.111], [5.189, 8.349, 21.378], [5.701, 0.096, 15.336], [1.689, 0.572, 21.192], [1.69, 3.097, 21.38], [6.94, 0.606, 23.148], [9.771, 3.677, 14.37], [3.318, 4.908, 15.778], [5.674, 8.884, 16.343], [6.938, 7.23, 21.668], [3.438, 5.856, 23.139], [3.381, 7.115, 19.509], [3.08, 2.973, 15.552], [1.69, 9.814, 22.773], [3.44, 8.664, 23.199], [8.687, 0.566, 21.189], [3.565, 8.317, 17.877], [0.678, 4.748, 10.035], [5.318, 2.83, 15.242], [3.692, 0.684, 15.825], [6.855, 6.698, 19.628], [8.643, 5.761, 19.05], [3.44, 0.606, 23.143], [1.69, 8.347, 21.381], [5.031, 3.274, 18.223], [5.19, 5.823, 21.187], [1.458, 5.63, 19.123], [3.439, 1.981, 21.672], [8.689, 3.092, 21.383], [5.189, 4.566, 22.768], [6.936, 3.416, 23.198], [3.438, 7.233, 21.67], [-0.131, 8.339, 17.75], [6.938, 8.664, 23.195], [5.207, 5.472, 19.086], [1.04, 3.871, 15.335], [-0.06, 3.413, 23.198], [7.034, 1.693, 19.573], [5.19, 9.815, 22.772], [8.691, 8.343, 21.38], [-0.064, 5.854, 23.148], [8.829, 0.905, 18.973], [1.582, 9.295, 18.472], [8.693, 5.816, 21.187], [1.813, 0.834, 18.619], [1.684, 5.821, 21.189], [3.44, 3.416, 23.198], [3.209, 4.63, 19.097], [1.614, 5.816, 15.495], [-0.061, 7.227, 21.673], [1.216, 0.542, 16.553], [5.212, 1.193, 18.932], [8.137, 5.214, 13.462], [-0.06, 8.663, 23.2], [6.939, 5.857, 23.14], [6.339, 5.3, 15.732], [1.689, 4.565, 22.771], [6.938, 1.979, 21.674], [-0.127, 7.085, 19.513], [3.386, 1.912, 19.576], [-0.06, 1.978, 21.672], [5.189, 3.098, 21.378], [4.115, 10.08, 18.522], [1.426, 6.694, 17.348], [0.151, 1.58, 19.445], [5.192, 0.572, 21.191], [8.689, 4.564, 22.772], [-0.063, 0.604, 23.144], [9.113, 9.56, 18.616], [2.776, 8.855, 10.24], [7.706, 9.242, 13.934], [-0.403, 9.07, 15.941], [10.068, 1.776, 14.246], [9.594, 0.443, 15.582], [7.165, 4.528, 18.329], [9.0, 1.518, 17.14], [3.418, 3.214, 18.528], [5.068, 6.788, 17.596], [2.432, 0.614, 11.599], [6.487, 4.109, 14.033], [6.745, 7.154, 16.359], [1.884, 10.354, 14.097], [0.784, 6.073, 12.529], [6.604, 3.248, 16.844], [2.679, 7.211, 12.585], [9.832, 7.101, 12.665], [6.15, 9.223, 13.601], [-0.176, 4.6, 18.866], [2.509, 2.53, 17.454]]}, "run_times": ["melt and quench of 2 cells with the learned potential PET-MAD, 64 runs (164 atoms): 2,167 to 7,486 s each on 4 vCPUs (AMD EPYC, Intel Xeon).", "r²SCAN relaxation, 128 runs (164 atoms): 135 to 988 s each on 16 vCPUs (AMD EPYC, Intel Xeon).", "HSE06 single point, 4 runs (164 atoms): 730 to 1,393 s each on 16 vCPUs (AMD EPYC, Intel Xeon)."]}